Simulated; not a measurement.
{"formula": "Zr2Mn17", "space_group": "Cm", "property": "relaxed structure and formation energy", "method": {"name": "r²SCAN", "program": "dft", "known_error": "On magnetic metals in our tests, it missed measured formation enthalpies by 0.08 eV per atom and volumes by 2% on average. Its competing phases and elements may have used any of our builds. Put on one zero, their energies agreed within 0.13 meV per atom in nine of ten, but about one magnetic run in fifty ended in another state."}, "notes": ["A learned potential took the relaxation's first steps, and DFT finished it. No distortion of lower symmetry was looked for, except any that an order of spins or orbitals brings, so the crystal may be unstable against one.", "The hull is built from a list of measured and predicted phases of these elements, in the same method. Most of those were relaxed by a learned potential and then loosely by DFT, which in a few left the potential's cell as it was.", "In our tests the cohesive energies of 22 transition metals missed by 0.4 eV per atom on average, and a compound carries its elements' errors in proportion.", "The states at the Fermi level are averaged over about 0.1 eV.", "A label such as Zr1 counts that element's sites, in the structure's order.", "The formation energy is relative to ω-Zr (lower in r²SCAN than its usual form) and antiferromagnetic δ-Mn (lower in r²SCAN than its usual form).", "A non-collinear magnetic order, of which none was calculated, may be lower.", "r²SCAN can give a metal moments that are too large, or that the real one lacks, and can choose the wrong order.", "r²SCAN's large moments on Mn made several metals' volumes over 5% too large in our tests."], "caution": "Some of these results are doubtful; see the notes after them.", "structure": {"cell": {"a": 9.972, "b": 8.9, "c": 6.678, "beta": 99.34}, "sites": [["Zr", "2a", 0, 0, 0], ["Zr", "2a", 0.2958, 0, 0.7102], ["Mn", "2a", 0.0037, 0, 0.5034], ["Mn", "2a", 0.3023, 0, 0.2182], ["Mn", "2a", 0.5653, 0, 0.4894], ["Mn", "2a", 0.6733, 0, 0.8902], ["Mn", "2a", 0.757, 0, 0.2736], ["Mn", "4b", 0.0015, 0.3467, 0.047], ["Mn", "4b", 0.0609, 0.2488, 0.718], ["Mn", "4b", 0.1411, 0.2066, 0.3571], ["Mn", "4b", 0.2557, 0.2503, 0.0097], ["Mn", "4b", 0.3123, 0.3466, 0.6546], ["Mn", "4b", 0.4003, 0.2366, 0.3652]], "relaxed_in": "r²SCAN", "before_relaxation": {"source": "a calculated one from the Alexandria database", "space_group": "R-3m", "cell": {"a": 8.112, "c": 12.152}, "sites": [["Zr", "6c", 0, 0, 0.3462], ["Mn", "6c", 0, 0, 0.0917], ["Mn", "9d", 0.5, 0, 0.5], ["Mn", "18f", 0.296, 0, 0], ["Mn", "18h", 0.1665, 0.8335, 0.4894]]}}, "values": {"formation_energy_eV_per_atom": 0.025, "energy_above_hull_meV_per_atom": 79, "cohesive_energy_eV_per_atom": 3.46, "band_gap_eV": 0.0, "states_at_fermi_level_per_eV_per_atom": 0.66, "unenhanced_sommerfeld_coefficient_mJ_per_K2_per_mol_of_atoms": 1.57, "density_g_per_cm3": 6.34, "volume_Å3_per_atom": 15.39, "magnetic_order": "antiferromagnetic", "kind_of_order_is_decided_in_this_method": false, "net_moment_μB_per_formula_unit": 0.0, "dimensions_of_bonding": 3, "is_polar": true, "nearest_neighbours_Å": {"Mn–Mn": 2.45, "Zr–Mn": 3.01}, "neighbours": {"Zr1 and Zr2": "19 Mn at 3.01 to 3.76 Å and 1 Zr at 3.78 Å", "Mn1, Mn7 and Mn9": "9 Mn at 2.46 to 2.84 Å and 3 Zr at 3.01 to 3.46 Å", "Mn2": "9 Mn at 2.46 to 2.94 Å and 3 Zr (1 at 3.13, 1 at 3.30 and 1 at 3.38 Å)", "Mn3 and Mn5": "13 Mn at 2.56 to 3.22 Å and 1 Zr at 3.26 to 3.27 Å", "Mn4 and Mn11": "10 Mn at 2.45 to 2.76 Å and 1 Zr at 3.22 to 3.41 Å", "Mn6": "10 Mn at 2.52 to 3.22 Å and 2 Zr at 3.10 Å", "Mn8 and Mn10": "10 Mn at 2.45 to 2.94 Å and 2 Zr at 3.05 to 3.18 Å"}, "lowest_mixture_of_other_formulas": [{"formula": "Mn", "share_of_atoms": 0.684}, {"formula": "ZrMn2", "space_group": "P6_3/mmc", "share_of_atoms": 0.316, "formation_energy_eV_per_atom": -0.171, "structure_is_from": "the Materials Project"}], "energy_above_that_mixture_meV_per_atom": 79}, "notes_on_the_results": {"notes": ["The crystal's relaxation began in space group R-3m with 19 atoms in the primitive cell, and didn't keep that symmetry.", "No other structure of this formula was found to lie lower.", "The magnetic order is undecided, since the lowest states are too close to rank with confidence."]}, "run_times": {"relaxation_and_ground_state": ["The learned potential PET-OMat, first guess at the structure, which DFT may not use (19 atoms): 10 s on 4 vCPUs (Intel Xeon).", "r²SCAN single point, 5 runs (19 atoms, spin-polarised): from 17 s (175 k-points, light settings) to 2.8 min (200 k-points, light settings) on 16 vCPUs, summing to 5.8 min.", "r²SCAN relaxation, 16 runs (spin-polarised): from 20 s (19 atoms, 175 k-points, 5 steps) to 7.2 min (38 atoms, 108 k-points, 9 steps) on 16 vCPUs, summing to 21 min.", "r²SCAN single point, 113 runs (spin-polarised): from 8 s (19 atoms, 175 k-points, light settings) to 2.7 min (38 atoms, 98 k-points, light settings) on 16 vCPUs, summing to 60 min.", "r²SCAN single point with band energies (38 atoms, 144 k-points, bands at 114 k-points, spin-polarised): 11 min on 16 vCPUs (Intel Xeon).", "Together these used 26 vCPU-hours."]}}